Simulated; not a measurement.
{"what": "the N 1s, Si 2p and O 1s XPS lines at a defect", "defect": "a dangling bond on Si, backed by two Si and one O", "passivant": "NH₂", "place": "0.6 Å into the Si from interface 1, the upper (001) face of Si under SiO₂", "stack": "HfO₂/SiO₂ on Si(001)", "series": ["XPS lines: one dangling bond's passivants (at H102, a dangling bond on Si, backed by two Si and one O) in a stack of HfO₂/SiO₂ on Si(001), by the passivant", "XPS lines: NH₂, at the dangling bond that H102 leaves in a stack of HfO₂/SiO₂ on Si(001), and in stacks of the same bonding, by the channel's share of Ge"], "model": "The clean cell has 289 atoms and is 10.9 × 10.9 Å in the plane. It repeats 16 Å of Si, 6 Å of amorphous SiO₂, 10 Å of amorphous HfO₂ and 6 Å of amorphous SiO₂, with no vacuum. The cell is a periodic stack of 16 Å of Si(001), at its own r²SCAN lattice in the plane, and 10 Å of amorphous HfO₂, of about 9.5 g/cm³, with 6 Å of amorphous SiO₂ between them on each side. The channel's two faces have 24 Si–O and 4 Si–H bonds, and 2 Si–Si between their own atoms. The film has just enough oxygen to close every shell. The learned potentials NEP89 and PET-MAD melted the film and cooled it over about 160 ps, with restraints that kept the faces' chosen bonds, the layers and a small dipole, and kept it from crystallising. It was chosen from several such quenches for a clean gap and a weak field in the channel, in r²SCAN. r²SCAN made and undid 24 defects in it, to let it settle, and relaxed its atoms and its period. A real interface has many local structures, and this is only one model.", "method": "XPS binding energies by ΔSCF in VASP 6.6.1, with plane waves to 420 eV and PAW potentials, in the screened hybrid HSE06, the meta-GGA r²SCAN and the GGA PBEsol, each self-consistent. A binding energy is the total energy with one core electron taken from one atom, less the ground state's, with the atoms held. The valence electrons relax about the hole. The hole is spherical and has no spin, and the other core electrons are frozen, so there are no multiplets, spin–orbit splittings, satellites or widths. The structures were relaxed beforehand in our DFT code's HSE06. The runs have the one k-point (¼, ¼, ¼). The electron leaves the cell, and the hole's periodic images are removed by this study's own solution of Komsa and Pasquarello's model, with the layers' calculated optical permittivities. That leaves a lone hole at its nearest interface, with the thick layer on each side going on for ever, and with any layer of under 8.5 Å between them as it is. No layer has free carriers. The defect has the lowest form that a search found near its site, from starts that were built by rule or proposed by learned potentials. It's named as it was built, and its bonds show what it became. Only a few of the added and near atoms have a hole. Most near ones were picked for a bond to an added atom or for the largest change of their potential in our DFT code, so they aren't typical. Each charge has the spin that a search for lower electronic states found in our DFT code, and keeps it with the hole. Of the charges that stayed at the defect, those given are up to three that HSE06 has lowest as the Fermi level crosses the gap of Si, with the one at its top, and the neutral one of a bare O vacancy. None under −4 was tried, and those over +4 only for some impurities and added protons. The defect's own images are removed by that model too, with static permittivities, and its cell is lined up with the clean stack at the far atoms. The PAW files are H, Hf_sv_GW, N, O and Si_GW. VASP's warning from BRMIX comes once, as a charged cell's run starts from neutral atoms' densities, and is harmless there. Where mixing didn't settle, a run went on by direct minimisation, and any error from FEXCP is that first try's.", "known_errors": "Against measurements, this study's HSE06 values (r²SCAN's at metals) were off on average by 0.32 eV (28.4%) in 55 shifts of atoms at interfaces or defects (with the right sign in 50 of the 51 of 0.3 eV or more), 0.33 eV (12.1%) in 16 shifts between layers (with the right sign in 16 of the 16 of 0.3 eV or more) and 0.42 eV (42% of a typical shift of 1 eV) in 38 lines counted from another element's or from a metal's Fermi level. Our marks are 25% with nine right signs in ten for each of the first two groups, and 0.5 eV for the third. By those, the first misses. Without GeO₂'s values, whose miss led us to change Ge's PAW file, the first group was 0.29 eV (26.6%) off, and the first misses. 49 more measured values have no calculated one. A measured peak's assignment to a bonding is itself often inferred, and some were measured on another shell, as Ga's and Ge's 3d. Of the shifts in the first two groups, Si's 36 were 0.20 eV (10.8%) off; O's 12 were 0.50 eV (32.1%) off. As a test of the frozen core, HSE06's shifts between gas molecules were set against all-electron ΔSCF in PySCF: N 1s was, on average over 5 shifts, 0.07 eV (2%) off; Si 2p was, on average over 5 shifts, 0.26 eV (12%) too large; O 1s was, on average over 15 shifts, 0.02 eV (1%) off. In r²SCAN, a cell of twice the area moved six shifts in three clean stacks by up to 0.04 eV (4% of a shift of 1 eV), and a 4 × 4 mesh of k-points by up to 0.01. A shift between two layers includes this model's interface dipole. Its error can only be judged from the band offsets, which have the functional's own error too. In our DFT code's HSE06 its barrier for holes from Si into amorphous SiO₂, as a mean over its interfaces, is 0.61 eV (14%) under the median of 4 laboratories' measurements. In our DFT code's HSE06 its barrier for holes from amorphous HfO₂ into amorphous SiO₂, as a mean over its interfaces, is 0.54 eV (53%) under the median of 2 laboratories' measurements. Over this study's defects the size checks average 0.02, 0.03 and 0.07 eV at charges 0, ±1 and ±2 (about 9, 3 and 6% of the initial-state changes), though far-reaching forms have none. At ±3 and ±4, where few have one, the correction for the defect's images averages 0.4 eV (25%). No higher charge has one, so those are the least sure. ", "notes": ["A hole and its periodic images can pull an empty level under the filled ones, and the lowest state then has electrons in that level, which sudden photoemission need not put there. Where that happened or was likely, or the run didn't settle, the value is instead that of the state which direct minimisation reaches from the ground state's orbitals, with no empty bands, of which VASP warns. That is so in PBEsol for O212 in the clean stack and O142 in the clean stack, and in r²SCAN and PBEsol for O247 in the clean stack."], "conventions": "A shift is positive where the binding energy is higher, and counts from a layer's mean line in the clean stack: Si 2p from that of the Si and O 1s from that of the amorphous SiO₂ between interfaces 1 and 2. A mean line is that of the layer's regular inner atoms, with their mean initial state and the mean screening of up to three of them. A shift's initial-state part is that of the core's Kohn–Sham level in the ground state, and its final-state part is the rest, which comes from how the hole is screened. Each binding energy is calculated as a difference from the same line in a gas, and put on an absolute scale by the measured N 1s at 405.56 eV in NH₃ (as given in Huang, J. Chem. Theory Comput., 20, 7990, 2024), Si 2p at 107.3 eV in SiH₄ (as given in Ozaki, arXiv:1607.05544, 2016) and O 1s at 539.9 eV in H₂O (as given in Huang, J. Chem. Theory Comput., 20, 7990, 2024). A shift uses no measured value. The valence edge of Si is its bulk's, at the layer's middle in the clean stack, in each functional's own bands, and a crystal's includes spin–orbit coupling. Its distance from this cell's last filled level is our DFT code's, with r²SCAN's for PBEsol. A measurement from the Fermi level is higher by that level's height over the edge. An IAO charge is an atom's charge in our DFT code's intrinsic atomic orbitals, in HSE06, without the hole. Atoms keep their numbers in the clean stack. A depth counts from the plane that divides two layers, which an interface's own atoms can lie on either side of. Interface 1 is the upper (001) face of Si under SiO₂. Interface 2 is the first interface of SiO₂ with HfO₂. Interface 3 is the second interface of SiO₂ with HfO₂. Interface 4 is the lower (001) face of Si under SiO₂. Added atoms follow the last. A change is an atom's binding energy with the defect, less its own in the clean stack. Places in Å count from the defect's centre, with z across the layers.", "mean_lines_of_the_clean_stack": [{"line": "Si 2p", "layer": "Si", "inner_atoms": 64, "of_which_a_hole_counts_in_the_mean": 1, "shift_eV": "the zero", "Si 2p binding energy from the valence edge of Si, eV": {"HSE06": 99.13, "r²SCAN": 99.28, "PBEsol": 99.59}, "standard_deviation_of_their_initial_state_shifts_in_PBEsol_eV": 0.07, "slope_of_the_layer's_initial_state_shifts_along_z_in_PBEsol_eV_per_nm": 0.03, "part of the line that is screening by the other layers, in the continuum model, eV": 0.02}, {"line": "Si 2p", "layer": "amorphous SiO₂ between interfaces 1 and 2", "inner_atoms": 9, "of_which_a_hole_counts_in_the_mean": 3, "shift_eV": {"HSE06": 3.74, "r²SCAN": 3.83, "PBEsol": 3.45}, "Si 2p binding energy from the valence edge of Si, eV": {"HSE06": 102.87, "r²SCAN": 103.11, "PBEsol": 103.04}, "standard_deviation_of_their_initial_state_shifts_in_PBEsol_eV": 0.21, "slope_of_the_layer's_initial_state_shifts_along_z_in_PBEsol_eV_per_nm": -0.34, "part of the line that is screening by the other layers, in the continuum model, eV": -0.54}, {"line": "O 1s", "layer": "amorphous SiO₂ between interfaces 1 and 2", "inner_atoms": 14, "of_which_a_hole_counts_in_the_mean": 3, "shift_eV": "the zero", "O 1s binding energy from the valence edge of Si, eV": {"HSE06": 531.96, "r²SCAN": 532.28, "PBEsol": 532.44}, "standard_deviation_of_their_initial_state_shifts_in_PBEsol_eV": 0.16, "slope_of_the_layer's_initial_state_shifts_along_z_in_PBEsol_eV_per_nm": -0.34, "part of the line that is screening by the other layers, in the continuum model, eV": -0.54}, {"line": "O 1s", "layer": "amorphous HfO₂", "inner_atoms": 27, "of_which_a_hole_counts_in_the_mean": 3, "shift_eV": {"HSE06": -1.33, "r²SCAN": -1.4, "PBEsol": -1.32}, "O 1s binding energy from the valence edge of Si, eV": {"HSE06": 530.63, "r²SCAN": 530.88, "PBEsol": 531.12}, "standard_deviation_of_their_initial_state_shifts_in_PBEsol_eV": 0.23, "slope_of_the_layer's_initial_state_shifts_along_z_in_PBEsol_eV_per_nm": 0.02, "part of the line that is screening by the other layers, in the continuum model, eV": 0.01}, {"line": "Si 2p", "layer": "amorphous SiO₂ between interfaces 3 and 4", "inner_atoms": 8, "of_which_a_hole_counts_in_the_mean": 3, "shift_eV": {"HSE06": 3.92, "r²SCAN": 4.01, "PBEsol": 3.61}, "Si 2p binding energy from the valence edge of Si, eV": {"HSE06": 103.06, "r²SCAN": 103.29, "PBEsol": 103.2}, "standard_deviation_of_their_initial_state_shifts_in_PBEsol_eV": 0.54, "slope_of_the_layer's_initial_state_shifts_along_z_in_PBEsol_eV_per_nm": -0.11, "part of the line that is screening by the other layers, in the continuum model, eV": -0.56}, {"line": "O 1s", "layer": "amorphous SiO₂ between interfaces 3 and 4", "inner_atoms": 16, "of_which_a_hole_counts_in_the_mean": 3, "shift_eV": {"HSE06": 0.06, "r²SCAN": 0.05, "PBEsol": 0.03}, "O 1s binding energy from the valence edge of Si, eV": {"HSE06": 532.02, "r²SCAN": 532.33, "PBEsol": 532.47}, "standard_deviation_of_their_initial_state_shifts_in_PBEsol_eV": 0.33, "slope_of_the_layer's_initial_state_shifts_along_z_in_PBEsol_eV_per_nm": -0.11, "part of the line that is screening by the other layers, in the continuum model, eV": -0.53}], "the_same_atoms_in_the_clean_stack": [{"atom": "Si91", "place": "0.6 Å into the Si from interface 1", "bonds_angstrom": {"H102": 1.478, "O97": 1.66, "Si81": 2.312, "Si88": 2.326}, "iao_charge": 0.67, "Si 2p shift, eV": {"HSE06": 0.95, "r²SCAN": 1.0, "PBEsol": 0.85}, "parts_of_PBEsol's_shift_eV": {"initial_state": 0.25, "final_state": 0.6}}, {"atom": "O205", "place": "2.5 Å into the amorphous SiO₂ from interface 1", "bonds_angstrom": {"Si275": 1.616, "Si175": 1.616}, "bond_angles_degrees": [146], "iao_charge": -0.92, "O 1s shift, eV": {"HSE06": 0.0, "r²SCAN": -0.01, "PBEsol": 0.01}, "parts_of_PBEsol's_shift_eV": {"initial_state": -0.04, "final_state": 0.05}}], "with_the_defect": [{"charge": "0", "net_spin_moment_mu_B": 0, "Fermi levels at which our DFT code's HSE06 has it lowest of the charges that stayed at the defect, in eV over the valence edge of Si where that layer comes nearest, in a gap of 1.13 eV": [0.0, 1.13], "place": "0.2 Å into the amorphous SiO₂ from interface 1", "new_bonds_angstrom": {"Si91–N290": 1.7, "N290–H291": 1.01, "N290–H292": 1.0}, "atoms_with_a_hole": [{"atom": "N290", "which": "added", "place": "0.3 Å into the amorphous SiO₂ from interface 1", "bonds_angstrom": {"H292": 1.005, "H291": 1.007, "Si91": 1.705}, "bond_angles_degrees": [110, 118, 125], "iao_charge": -0.91, "N 1s binding energy from the valence edge of Si, eV": {"HSE06": 397.45, "r²SCAN": 397.74, "PBEsol": 397.89}}, {"atom": "Si91", "which": "bonded to the added N", "place": "0.7 Å into the Si from interface 1", "bonds_angstrom": {"O97": 1.674, "N290": 1.705, "Si81": 2.301, "Si88": 2.32}, "iao_charge": 0.95, "Si 2p shift, eV": {"HSE06": 1.09, "r²SCAN": 1.14, "PBEsol": 0.97}, "parts_of_PBEsol's_shift_eV": {"initial_state": 0.33, "final_state": 0.64}, "change_eV": {"HSE06": 0.14, "r²SCAN": 0.14, "PBEsol": 0.12}, "parts_of_PBEsol's_change_eV": {"initial_state": 0.08, "final_state": 0.04}}, {"atom": "O205", "which": "3.4 Å from the defect's centre", "place": "2.5 Å into the amorphous SiO₂ from interface 1", "bonds_angstrom": {"Si175": 1.623, "Si275": 1.623}, "bond_angles_degrees": [147], "iao_charge": -0.93, "O 1s shift, eV": {"HSE06": 0.1, "r²SCAN": 0.1, "PBEsol": 0.11}, "parts_of_PBEsol's_shift_eV": {"initial_state": 0.14, "final_state": -0.03}, "change_eV": {"HSE06": 0.1, "r²SCAN": 0.1, "PBEsol": 0.11}, "parts_of_PBEsol's_change_eV": {"initial_state": 0.18, "final_state": -0.07}}], "near_atoms_angstrom": {"N290": [0.12, 0.15, 0.01], "H291": [0.99, -0.32, 0.2], "H292": [-0.09, 0.81, 0.74], "Si91": [-1.03, -0.64, -0.95], "O97": [-2.13, -1.73, -0.31], "O129": [-1.99, 0.09, 2.05], "O272": [-0.08, -1.88, 2.19], "Si81": [0.39, -1.83, -2.31], "O101": [1.85, -2.49, 0.45], "Si88": [-2.31, 0.97, -2.02], "O103": [1.38, 2.88, 0.76], "O205": [-0.8, 2.39, 2.22], "Si217": [-1.54, -1.33, 2.71], "Si119": [1.43, -2.48, 2.01], "Si175": [-2.25, 1.68, 2.24], "Si92": [2.14, 2.94, -0.74], "Si90": [1.47, -3.32, -0.9], "Si84": [3.1, 1.08, -1.91], "Si275": [0.14, 3.55, 1.58], "O107": [-3.14, 2.26, 1.0], "O106": [3.96, -0.44, 0.76], "O236": [2.68, -1.65, 2.67], "Si94": [-3.26, -2.84, -0.77]}, "PBEsol's initial-state changes of the near atoms' lines, with no hole, eV": {"Si91 2p": 0.08, "O97 1s": -0.07, "O129 1s": 0.08, "O272 1s": 0.0, "Si81 2p": -0.12, "O101 1s": 0.12, "Si88 2p": -0.08, "O103 1s": 0.02, "O205 1s": 0.18, "Si217 2p": 0.04, "Si119 2p": 0.07, "Si175 2p": 0.1, "Si92 2p": 0.0, "Si90 2p": 0.05, "Si84 2p": -0.01, "Si275 2p": 0.06, "O107 1s": 0.04, "O106 1s": 0.06, "O236 1s": 0.07, "Si94 2p": 0.01}}], "agreement_of_the_functionals_on_the_changes": {"margin": 0.1, "all methods": {"on_each_atom's_sign": {"agree": 1, "disagree": 0, "too_close_to_tell": 1}, "on_each_pair's_order": {"agree": 0, "disagree": 0, "too_close_to_tell": 1}}, "r²SCAN against HSE06": {"on_each_atom's_sign": {"agree": 1, "disagree": 0, "too_close_to_tell": 1}, "on_each_pair's_order": {"agree": 0, "disagree": 0, "too_close_to_tell": 1}, "mean_difference": 0.0, "mean_absolute_difference_as_percent_of_the_mean_size": 0.0, "mean_absolute_difference_in_changes_between_atoms_as_percent_of_their_mean_size": null}, "PBEsol against HSE06": {"on_each_atom's_sign": {"agree": 1, "disagree": 0, "too_close_to_tell": 1}, "on_each_pair's_order": {"agree": 0, "disagree": 0, "too_close_to_tell": 1}, "mean_difference": -0.005, "mean_absolute_difference_as_percent_of_the_mean_size": 12.5, "mean_absolute_difference_in_changes_between_atoms_as_percent_of_their_mean_size": null}}, "median minutes for one hole on 32 CPUs, with each functional starting from the last one's orbitals": {"PBEsol": 8.9, "r²SCAN": 9.7, "HSE06": 67.4}, "run_times": ["single points of the ground state in VASP, in PBEsol, then r²SCAN, then HSE06, 2 runs (289 to 291 atoms): 4,822 to 5,634 s each on 32 vCPUs (AMD EPYC).", "single points with a core hole in VASP, in PBEsol, then r²SCAN, then HSE06, 20 runs (289 to 291 atoms): 2,966 to 15,198 s each on 32 vCPUs (AMD EPYC, Intel Xeon).", "single points with a core hole and no empty bands in VASP, from PBEsol's ground state, in PBEsol, 2 runs (289 atoms): 445 to 463 s each on 32 vCPUs (AMD EPYC).", "single points with a core hole and no empty bands in VASP, from PBEsol's ground state, in PBEsol, then r²SCAN (289 atoms): 1,082 s on 32 vCPUs (AMD EPYC)."]}